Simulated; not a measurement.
{"formula": "Zn2GaAl2", "space_group": "C2/m", "property": "orbital make-up of the electronic states", "method": {"name": "r²SCAN, with Löwdin's projections of the states", "program": "our DFT code", "known_error": "In our tests on 61 crystals, our DFT code and VASP agreed within 0.05 eV on a centre and 1 point on a share nine times in ten, but another choice of orbitals often changes a share by 10 to 60% of itself, and typically moves a centre by 0.1 eV, or by 0.3 for an early metal's d and 0.7 for a metal's p."}, "notes": ["Our DFT code projects the states on free atoms' orbitals, made orthogonal by Löwdin's method, and our own script averages over energy, so counts and shares are approximate.", "A shell's centre is the mean energy of the middle 80% of its filled states, over all its element's atoms, and its marks are the means around their 10% and 90% points. Its count includes its share of the bonds, so a formally empty shell has one too.", "In our tests against measurement (in arXiv:1505.05245 and arXiv:2007.11150), r²SCAN put the d states of Zn and Cd 1.6 to 3.2 eV too high.", "Energies are from the Fermi level, and states are counted down to −17 eV. A shell may have gaps between its marks, so its centre is a mean and needn't be a level. Weight in a distant band can pull a mark far out, and the centre too.", "Densities of states are of both spins, and are converged to about 5%, except beside narrow peaks and in dips. Those at the Fermi level are averaged over about 0.1 eV, so beside a steep edge they take in its tail."], "caution": "Some of these results are doubtful; see the notes after them.", "values": {"filled_shells": {"Zn 3d": {"electrons_per_atom": 9.9, "centre_eV": -7.95, "lower_mark_eV": -8.4, "upper_mark_eV": -7.5}, "Ga 4s": {"electrons_per_atom": 1.3, "centre_eV": -6.14, "lower_mark_eV": -10.0, "upper_mark_eV": -1.3}, "Ga 4p": {"electrons_per_atom": 2.5, "centre_eV": -4.02, "lower_mark_eV": -8.6, "upper_mark_eV": -0.8}, "Al 3p": {"electrons_per_atom": 2.4, "centre_eV": -4.48, "lower_mark_eV": -9.0, "upper_mark_eV": -0.9}}, "states_at_the_fermi_level_per_eV_per_atom": 0.35, "mean_states_per_eV_per_atom_in_ranges_from_the_fermi_level": {"−1.5 to 0 eV": 0.31, "−0.3 to 0 eV": 0.33, "0 to 0.3 eV": 0.37, "0 to 1.5 eV": 0.38}, "shares_at_the_fermi_level_percent": {"Al 3p": 32, "Ga 4p": 19, "Ga 4s": 6, "Zn 3d": 2, "the rest": 41}, "states_at_the_fermi_level_per_eV_per_atom_of_its_element": {"Zn 3d": 0.014, "Ga 4s": 0.11, "Ga 4p": 0.34, "Al 3p": 0.29}}, "structure": {"cell": {"a": 12.072, "b": 4.825, "c": 2.811, "beta": 85.67}, "sites": [["Zn", "4i", 0.4048, 0, 0.2185], ["Ga", "2a", 0, 0, 0], ["Al", "4i", 0.2164, 0, 0.7438]], "relaxed_in": "r²SCAN", "starting_structure": "a calculated one from the Alexandria database"}, "ground_state": {"method": "r²SCAN", "program": "our DFT code", "energy_above_hull_meV_per_atom": 105, "magnetic_order": "none"}, "notes_on_the_results": {"notes": ["Within 1.5 eV of the Fermi level the density of states, per eV and atom and averaged over about 0.1 eV, is highest (0.40) at +1.30 eV. Within 1.5 eV of the Fermi level it is lowest (0.29) at −1.25 eV.", "The rest of the states lies in shells that aren't named, such as most elements' outer s, or in no orbital, as between the atoms. At the Fermi level it is so large that the named shells are a poor description. Most metals' empty p shells aren't projected on, so their neighbours' counts and shares take in part of that weight."]}, "run_times": {"this_property": ["Our DFT code, r²SCAN single point with density of states (5 atoms, 832 k-points, 5,175-point k-mesh for the density of states): 19 s on 16 vCPUs (AMD EPYC)."]}}